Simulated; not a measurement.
{"formula": "AgGaIBr3", "space_group": "P1", "property": "refractive index and optical absorption", "method": {"name": "r²SCAN+rVV10 by independent particles, moved to HSE06's gap, without excitons, local fields, phonons or spin–orbit coupling", "program": "dft", "known_error": "In our tests on 54 crystals with direct gaps over 1.2 eV, it missed the refractive index measured below the gap by 3% on average, while Abbe numbers were about a quarter too high, and absorption near the edge was often only half the measured."}, "notes": ["If p, d or f levels of I form a band edge, spin–orbit coupling mixes them, which can shrink the spread between polarisations.", "The onsets share the error of HSE06's gap. In our tests on 80 compounds of Cu or Ag, HSE06 missed the measured gap by 0.35 eV on average, and was usually too narrow.", "The remaining notes are on the crystal's structure and ground state.", "r²SCAN+rVV10 puts Cu's and Ag's filled d levels too high, so such a compound's gap is typically 1 to 2 eV too narrow, and can close.", "With spin–orbit coupling a gap in r²SCAN+rVV10 is usually too narrow, so it needn't be nearer the real one than the gap without."], "caution": "Some of these results are doubtful; see the notes after them.", "structure": {"cell": {"a": 6.004, "b": 5.987, "c": 6.795, "alpha": 113.6, "beta": 114.41, "gamma": 91.96}, "sites": [["Ag", "1a", 0, 0, 0], ["Ga", "1a", 0.2577, 0.7558, 0.4979], ["I", "1a", 0.8548, 0.4097, 0.249], ["Br", "1a", 0.1723, 0.1188, 0.7347], ["Br", "1a", 0.3896, 0.852, 0.2535], ["Br", "1a", 0.5792, 0.6228, 0.7349]], "relaxed_in": "r²SCAN+rVV10", "starting_structure": "a calculated one from the Open Quantum Materials Database"}, "values": {"refractive_index_at_long_wavelengths": 1.95, "electronic_permittivity": 3.8, "refractive_index_at_589_nm": 2.01, "refractive_index_at_589_nm_by_polarisation": {"at 15° from c": 1.98, "at 44° from a": 2.0, "at 49° from a": 2.05}, "birefringence_at_long_wavelengths": 0.059, "birefringence_at_589_nm": 0.07, "abbe_number": 22, "onset_of_direct_absorption_at_1_per_μm_eV": 3.87, "onset_above_band_gap_eV": 0.1, "onset_of_direct_absorption_at_10_per_μm_eV": 4.37, "direct_absorption_at_589_nm_per_μm": 0, "efficiency_of_an_ideal_solar_cell_0.5_μm_thick_by_direct_absorption_percent": 0.2}, "ground_state": {"method": "r²SCAN+rVV10", "program": "dft", "energy_above_hull_meV_per_atom": 1, "magnetic_order": "none"}, "notes_on_the_results": {"notes": ["Every transition is moved up by 0.77 eV, which makes the least direct gap 3.76 eV, as in HSE06. That is also its band gap.", "The transition across r²SCAN+rVV10's least direct gap, at Γ, is allowed: its Kane energy 2|p|²/m is 1.46 eV, as a mean over polarisations. Another strong transition lies only 0.14 eV higher, and isn't counted.", "Some polarisation reaches 1 per μm at 3.78 eV, and at 3.98 eV all of them do, a spread of 0.21 eV. The first polarisation lies at 41° from b and the last at 31° from a, 89° apart.", "Up to 11 eV, the mean ε₂, smoothed by 0.1 eV, has peaks of 1.9 at 4.6 eV, 3.8 at 5.9 eV and 5.8 at 8.2 eV.", "Spin–orbit coupling, which is left out, narrows the least direct gap by 0.17 eV, and may move the onsets by as much."]}, "run_times": {"this_property": ["HSE06 single point with band energies (6 atoms, 4×4×4 k-mesh, bands at 1 k-point): 16 s on 16 vCPUs (Intel Xeon).", "r²SCAN+rVV10 single point with independent-particle optics (6 atoms, 100 k-points, 70 bands, k·p interpolation between the k-points): 51 s on 4 vCPUs (AMD EPYC).", "r²SCAN+rVV10 single point with independent-particle optics (6 atoms, 100 k-points, 1 k-point for the optics, 15 empty bands): 42 s on 4 vCPUs (AMD EPYC).", "Together these used 10 vCPU-minutes."]}}